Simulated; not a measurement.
{"formula": "LaNiIn4", "space_group": "Pmma", "property": "optical response and colour of a metal", "method": {"name": "r²SCAN", "program": "dft", "known_error": "In our tests on 21 metals, its reflectance near 633 nm missed the measured one by 4 percentage points in the median, but by 19 to 28 in copper, TiN and AuAl₂, and in an earlier test by 38 in VN."}, "notes": ["The spectrum is that of independent particles, without local fields or spin–orbit coupling. The free electrons' damping isn't calculated, but taken as 0.1 eV. The transitions between bands are smeared by 0.1 eV, and their lifetimes, which would smooth peaks and dips, are left out.", "A reflectance is a flat surface's at normal incidence, and the colour is that of its mirror reflection in daylight. They and ε are means over polarisations. The film is free-standing and has that mean ε, and the sunlight is AM1.5G. The sphere is far smaller than the wavelength, and a value for a range is a mean over photon energy. The dip is the lowest clear local minimum from 390 to 750 nm, and its place is only rough.", "r²SCAN misplaces the f levels of La, so the transitions from or to them are unreliable.", "The lowest plasmon is taken as the first energy at which ε₁ rises through zero with an ε₂ under 2, or under 5 if that zero is sharp. The strongest peak of energy loss can lie far higher. Over 8 eV ε₁ often grazes zero, so the plasmon can be many eV wide, and another zero could have counted. Its energy hasn't been tested against measurement."], "structure": {"cell": {"a": 8.481, "b": 4.356, "c": 7.514}, "sites": [["La", "2e", 0.25, 0, 0.3807], ["Ni", "2e", 0.25, 0, 0.8086], ["In", "2a", 0, 0, 0], ["In", "2f", 0.25, 0.5, 0.0555], ["In", "4j", 0.0744, 0.5, 0.6859]], "relaxed_in": "r²SCAN", "starting_structure": "a guess, made by putting other elements into a structure that a learned potential had relaxed, and scaling its cell"}, "values": {"unscreened_plasma_energy_of_free_electrons_eV": 3.16, "least_unscreened_plasma_energy_over_polarisations_eV": 2.45, "polarisation_of_plasmon_and_onset": "along a", "lowest_plasmon_eV": 11.87, "interband_onset_eV": null, "reflectance_percent": {"450 nm": 57, "550 nm": 58, "633 nm": 64, "650 nm": 65}, "permittivity_at_633_nm": {"ε1": -8.2, "ε2": 24}, "dip_in_reflectance": {"wavelength_nm": 460, "reflectance_percent": 57}, "interband_ε2": {"0.5 eV": 61, "0.75 eV": 47, "1 eV": 45, "1.25 eV": 47, "1.5 eV": 38, "2 eV": 23, "3 eV": 19, "5 eV": 5.9}, "plasmonic_quality_−ε1/ε2_at_633_nm": 0.34, "colour_CIELAB": {"L*": 81, "a*": 2, "b*": 1, "C*": 3}, "sunlight_absorbed_by_an_opaque_piece_percent": 37, "daylight_through_a_10_nm_film_percent": 20, "width_of_hyperbolic_range_eV": 0.0, "absorption_of_a_small_sphere_in_water_um2_per_um3": {"400 to 700 nm": 12, "700 to 1350 nm": 3.5}, "mean_interband_ε2_from_800_to_2500_nm": 46}, "ground_state": {"method": "r²SCAN", "program": "dft", "energy_above_hull_meV_per_atom": 99, "magnetic_order": "none"}, "notes_on_the_results": {"notes": ["The free electrons' plasma energy is 3.16 eV (3.6 along a, 3.3 along b and 2.5 along c). The plasmon is given for light polarised along a, where the crystal conducts best. That polarisation's ε₁ first rises through zero at 0.80 eV, but with an ε₂ of 46 that is too damped to count as a plasmon. The lowest zero that is sharp, or has little loss, is the plasmon at 11.87 eV.", "For light polarised along a, the ε₂ of the transitions between bands is already over 1 at 0.3 eV, the lowest energy that is looked at, so no onset is given. A clear window, in which it stays under 1 just above the plasmon, is looked for only where the plasmon lies under 5 eV.", "At 633 nm, depending on the polarisation, it reflects 66% along a, 60% along b and 66% along c, a contrast of 5 points by the unrounded values.", "The absorption of a small sphere of it in water has no strong, clear peak between 0.5 and 5 eV, but rises to 79 μm² per μm³ by 5 eV. The sphere's plasmon needs ε₁ near −3.5 and a small ε₂.", "From 1.21 eV to 1.79 eV, ε₁ is negative for one polarisation and positive for another, and that is the widest of several such stretches. But to count as hyperbolic it has to be larger in size than ε₂ in both, and no such range is 0.05 eV wide. Within that stretch it comes nearest at 1.56 eV, where ε is −4.1 + 40i along a, 6.4 + 32i along b and −9.3 + 45i along c.", "The remaining notes are on the crystal's structure and ground state.", "The crystal lies 99 meV per atom above another structure of this formula, a measured one (COD 1536387) in space group Cmcm."]}, "run_times": {"this_property": ["r²SCAN single point with independent-particle optics (12 atoms, 224 k-points, 112-point k-mesh for the optics, 196 bands, k·p interpolation between the k-points): 5.0 min on 4 vCPUs (Intel Xeon)."]}}